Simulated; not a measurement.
{"formula": "KCa2(HPO4)(H2PO4)3·2H2O", "space_group": "P1", "property": "electric field gradients and quadrupole couplings", "method": {"name": "r²SCAN", "program": "dft", "known_error": "In our tests on 74 crystals, 83 quadrupole couplings of various elements lay typically 10% from the measured ones, and within 25% four times in five, though small ones can be far off."}, "notes": ["The gradients are for atoms at rest. Vzz is the tensor's principal value of largest size. A coupling is the size of eQVzz/h, for the isotope's tabulated quadrupole moment Q (Stone, IAEA, INDC(NDS)-0833, 2021). A site's number counts its element's sites in the structure's order.", "Our tests had no ²H. Where water or a CH₃, NH₃ or NH₄ group turns, a measured coupling is an average, and can be far smaller.", "The remaining notes are on the crystal's structure and ground state.", "The gap in r²SCAN is typically 20 to 30% too narrow, by our tests."], "caution": "Some of these results are doubtful; see the notes after them.", "values": {"sites": {"K": {"Vzz_1e21_V_per_m2": 2.44, "asymmetry": 0.36, "Vzz_axis": "at 85° to its shortest bond (to O)", "isotope": "39K", "quadrupole_coupling_size_MHz": 3.56, "highest_NQR_line_MHz": 1.82}, "Ca1": {"Vzz_1e21_V_per_m2": 1.81, "asymmetry": 0.55, "isotope": "43Ca", "quadrupole_coupling_size_MHz": 1.78, "highest_NQR_line_MHz": 0.37}, "Ca2": {"Vzz_1e21_V_per_m2": 2.3, "asymmetry": 0.89, "isotope": "43Ca", "quadrupole_coupling_size_MHz": 2.27, "highest_NQR_line_MHz": 0.444}, "H1": {"Vzz_1e21_V_per_m2": 2.82, "asymmetry": 0.08, "isotope": "2H", "quadrupole_coupling_size_MHz": 0.195, "highest_NQR_line_MHz": 0.15}, "H2": {"Vzz_1e21_V_per_m2": 2.31, "asymmetry": 0.11, "isotope": "2H", "quadrupole_coupling_size_MHz": 0.159, "highest_NQR_line_MHz": 0.124}, "H3": {"Vzz_1e21_V_per_m2": 3.78, "asymmetry": 0.13, "isotope": "2H", "quadrupole_coupling_size_MHz": 0.261, "highest_NQR_line_MHz": 0.204}, "H4": {"Vzz_1e21_V_per_m2": 3.1, "asymmetry": 0.11, "isotope": "2H", "quadrupole_coupling_size_MHz": 0.214, "highest_NQR_line_MHz": 0.167}, "H5": {"Vzz_1e21_V_per_m2": 1.94, "asymmetry": 0.14, "isotope": "2H", "quadrupole_coupling_size_MHz": 0.134, "highest_NQR_line_MHz": 0.105}, "H6": {"Vzz_1e21_V_per_m2": 1.49, "asymmetry": 0.22, "isotope": "2H", "quadrupole_coupling_size_MHz": 0.103, "highest_NQR_line_MHz": 0.083}, "H7": {"Vzz_1e21_V_per_m2": 3.56, "asymmetry": 0.11, "isotope": "2H", "quadrupole_coupling_size_MHz": 0.246, "highest_NQR_line_MHz": 0.191}, "H8": {"Vzz_1e21_V_per_m2": 3.28, "asymmetry": 0.14, "isotope": "2H", "quadrupole_coupling_size_MHz": 0.226, "highest_NQR_line_MHz": 0.178}, "H9": {"Vzz_1e21_V_per_m2": 1.97, "asymmetry": 0.11, "isotope": "2H", "quadrupole_coupling_size_MHz": 0.136, "highest_NQR_line_MHz": 0.106}, "H10": {"Vzz_1e21_V_per_m2": 2.84, "asymmetry": 0.11, "isotope": "2H", "quadrupole_coupling_size_MHz": 0.196, "highest_NQR_line_MHz": 0.153}, "H11": {"Vzz_1e21_V_per_m2": 2.23, "asymmetry": 0.13, "isotope": "2H", "quadrupole_coupling_size_MHz": 0.154, "highest_NQR_line_MHz": 0.12}, "P1": {"Vzz_1e21_V_per_m2": -4.67, "asymmetry": 0.52}, "P2": {"Vzz_1e21_V_per_m2": -4.64, "asymmetry": 0.42}, "P3": {"Vzz_1e21_V_per_m2": 3.89, "asymmetry": 0.88}, "P4": {"Vzz_1e21_V_per_m2": 3.4, "asymmetry": 0.44}, "O1": {"Vzz_1e21_V_per_m2": 10.9, "asymmetry": 0.79, "isotope": "17O", "quadrupole_coupling_size_MHz": 6.77, "highest_NQR_line_MHz": 1.85}, "O2": {"Vzz_1e21_V_per_m2": 11.7, "asymmetry": 0.78, "isotope": "17O", "quadrupole_coupling_size_MHz": 7.22, "highest_NQR_line_MHz": 1.98}, "O3": {"Vzz_1e21_V_per_m2": 8.49, "asymmetry": 0.25, "isotope": "17O", "quadrupole_coupling_size_MHz": 5.26, "highest_NQR_line_MHz": 1.56}, "O4": {"Vzz_1e21_V_per_m2": 8.04, "asymmetry": 0.09, "isotope": "17O", "quadrupole_coupling_size_MHz": 4.98, "highest_NQR_line_MHz": 1.49}, "O5": {"Vzz_1e21_V_per_m2": 7.82, "asymmetry": 0.07, "isotope": "17O", "quadrupole_coupling_size_MHz": 4.84, "highest_NQR_line_MHz": 1.45}, "O6": {"Vzz_1e21_V_per_m2": -12.4, "asymmetry": 0.84, "isotope": "17O", "quadrupole_coupling_size_MHz": 7.65, "highest_NQR_line_MHz": 2.08}, "O7": {"Vzz_1e21_V_per_m2": 8.23, "asymmetry": 0.48, "isotope": "17O", "quadrupole_coupling_size_MHz": 5.09, "highest_NQR_line_MHz": 1.47}, "O8": {"Vzz_1e21_V_per_m2": 10.8, "asymmetry": 0.82, "isotope": "17O", "quadrupole_coupling_size_MHz": 6.69, "highest_NQR_line_MHz": 1.82}, "O9": {"Vzz_1e21_V_per_m2": 8.17, "asymmetry": 0.41, "isotope": "17O", "quadrupole_coupling_size_MHz": 5.06, "highest_NQR_line_MHz": 1.47}, "O10": {"Vzz_1e21_V_per_m2": 10.5, "asymmetry": 0.7, "isotope": "17O", "quadrupole_coupling_size_MHz": 6.48, "highest_NQR_line_MHz": 1.8}, "O11": {"Vzz_1e21_V_per_m2": 8.02, "asymmetry": 0.36, "isotope": "17O", "quadrupole_coupling_size_MHz": 4.97, "highest_NQR_line_MHz": 1.45}, "O12": {"Vzz_1e21_V_per_m2": 8.2, "asymmetry": 0.39, "isotope": "17O", "quadrupole_coupling_size_MHz": 5.07, "highest_NQR_line_MHz": 1.48}, "O13": {"Vzz_1e21_V_per_m2": -12.1, "asymmetry": 0.86, "isotope": "17O", "quadrupole_coupling_size_MHz": 7.52, "highest_NQR_line_MHz": 2.03}, "O14": {"Vzz_1e21_V_per_m2": 7.91, "asymmetry": 0.04, "isotope": "17O", "quadrupole_coupling_size_MHz": 4.9, "highest_NQR_line_MHz": 1.47}, "O15": {"Vzz_1e21_V_per_m2": 7.92, "asymmetry": 0.11, "isotope": "17O", "quadrupole_coupling_size_MHz": 4.9, "highest_NQR_line_MHz": 1.47}, "O16": {"Vzz_1e21_V_per_m2": 11.3, "asymmetry": 0.74, "isotope": "17O", "quadrupole_coupling_size_MHz": 6.99, "highest_NQR_line_MHz": 1.93}, "O17": {"Vzz_1e21_V_per_m2": 11.9, "asymmetry": 0.7, "isotope": "17O", "quadrupole_coupling_size_MHz": 7.35, "highest_NQR_line_MHz": 2.04}, "O18": {"Vzz_1e21_V_per_m2": 11.1, "asymmetry": 0.82, "isotope": "17O", "quadrupole_coupling_size_MHz": 6.9, "highest_NQR_line_MHz": 1.88}}}, "structure": {"cell": {"a": 5.65, "b": 6.231, "c": 12.24, "alpha": 76.39, "beta": 84.56, "gamma": 65.21}, "sites": [["K", "1a", -0.0097, -0.0017, 0.0141], ["Ca", "1a", 0.5106, 0.6839, 0.5696], ["Ca", "1a", 0.513, 0.2771, 0.3705], ["H", "1a", 0.1303, 0.056, 0.2669], ["H", "1a", 0.1415, 0.3958, 0.6577], ["H", "1a", 0.2859, 0.3084, 0.1684], ["H", "1a", 0.4679, 0.0413, 0.1713], ["H", "1a", 0.4682, 0.0083, 0.9491], ["H", "1a", 0.486, 0.4714, 0.9648], ["H", "1a", 0.5412, 0.9192, 0.7639], ["H", "1a", 0.7862, 0.6779, 0.7738], ["H", "1a", 0.8747, 0.5687, 0.2787], ["H", "1a", 0.8881, 0.9171, 0.6717], ["H", "1a", 0.9564, 0.4946, 0.9875], ["P", "1a", 0.0083, 0.7701, 0.3708], ["P", "1a", 0.0139, 0.193, 0.5655], ["P", "1a", 0.3326, 0.3723, 0.8333], ["P", "1a", 0.6259, 0.6149, 0.1093], ["O", "1a", 0.0413, 0.5788, 0.2993], ["O", "1a", 0.048, 0.947, 0.6502], ["O", "1a", 0.0637, 0.5307, 0.8686], ["O", "1a", 0.2577, 0.6623, 0.4367], ["O", "1a", 0.2694, 0.1251, 0.5041], ["O", "1a", 0.3664, 0.1529, 0.2208], ["O", "1a", 0.3766, 0.4147, 0.7077], ["O", "1a", 0.3779, 0.0937, 0.8724], ["O", "1a", 0.4149, 0.5672, 0.0634], ["O", "1a", 0.5509, 0.3911, 0.8949], ["O", "1a", 0.5851, 0.8811, 0.0653], ["O", "1a", 0.6404, 0.5484, 0.237], ["O", "1a", 0.6618, 0.8097, 0.7185], ["O", "1a", 0.7534, 0.8393, 0.4327], ["O", "1a", 0.763, 0.3026, 0.5005], ["O", "1a", 0.9035, 0.4464, 0.0681], ["O", "1a", 0.9764, 0.0145, 0.2832], ["O", "1a", 0.9777, 0.3863, 0.6364]], "relaxed_in": "r²SCAN", "starting_structure": "a calculated one from the Materials Project"}, "ground_state": {"method": "r²SCAN", "program": "dft", "energy_above_hull_meV_per_atom": 1, "magnetic_order": "none"}, "notes_on_the_results": {"notes": ["Where the asymmetry is near 1, Vzz's sign and axis say little."]}, "run_times": {"this_property": ["r²SCAN single point with electric field gradients (36 atoms, 126 k-points): 21 s on 16 vCPUs (AMD EPYC)."]}}